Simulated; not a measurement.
{"material": "amorphous SiO₂/largely crystalline HfO₂ with an oxide layer of 50% Al and 50% Bi", "family": "dipole layers between amorphous silica and largely crystalline hafnia", "design": {"dopant": "Bi", "codopant": "Al", "share": 50}, "added_cations_1e14_per_cm2": {"Al": 3.63, "Bi": 3.63}, "method": "Learned potentials made this structure. NEP89 quenched the two films, and PET-MAD relaxed them, and then, with every mass set to 25 u, melted the middle of the stack at 5000 K, held it at 3200 K for 4.5 ps, cooled it to 1400 K in 9 ps and then to 100 K, and relaxed it. r²SCAN at 500 eV (PAW, Γ point, dipole correction) then relaxed it for up to 12 steps, towards 0.12 eV/Å. Atoms tagged 0 stayed where the potentials put them, and those tagged 2 moved as one body. The undoped stacks' and crystalline oxides' values were calculated beforehand in the DFT code, with the same PAW files. A threshold shift is the vacuum step of a blank, which is the same stack with a layer of HfO₂, less this stack's.", "check_against_measurements": "This method missed its check: for six elements, differences between mean shifts were 0.32 V off, where 0.25 was allowed and predicting no change gives 0.44. That supports a large change's direction, and not its size. The other quantities are unchecked. Measured with Al alone, in other stacks: +40 mV for each 10¹⁴/cm² (Suarez-Segovia et al., IEEE Electron Device Letters), and +0.12 V for 0.56 nm of its oxide (Zheng et al., IEEE Transactions on Electron Devices, 2022). No measured shift was compared for Bi.", "limits": "There is no silicon channel, gate metal or fixed charge, and the layer was put at the interface by hand. The potentials have no explicit long-range electrostatics. PET-MAD's energies favour large dipoles more than r²SCAN's do, so it probably exaggerates differences between layers. The slab's free faces can set its gap. The melt's height is fixed by an assumed volume for each oxide, which the added thickness mostly repeats.", "note": "This is one small glass. Its step scatters from glass to glass by 0.6 to 1.2 V, depending on the layer, so only the mean of many is a prediction. A state's shares are as the DFT code divides it among the atoms, and another division would give other shares.", "zero_of_the_shifts": "The blank only adds HfO₂ to HfO₂, which should shift nothing, yet its vacuum step lies 0.26 ± 0.05 V from that of the stack with no layer, for an unknown cause. So the zero of these shifts is unsure by about that much, and those from the blank were mostly more negative than the measured ones.", "threshold_shift_of_all_cells_V": {"mean": -0.333, "standard_error": 0.073, "cells": 126, "mean_from_the_stack_with_no_layer": -0.07}, "r2SCAN": {"vacuum_step_hafnia_less_silica_eV": -1.534, "slab_gap_eV": 3.918, "highest_filled_state_shares": {"O": 0.92, "Si": 0.01, "Hf": 0.04, "Al": 0.0, "Bi": 0.03}, "lowest_empty_state_shares": {"O": 0.43, "Si": 0.0, "Hf": 0.06, "Al": 0.02, "Bi": 0.48}, "threshold_shift_V": -0.036, "largest_force_left_eV_per_angstrom": 0.056, "dopants": {"Al": {"effective_coordination_number": 4.2, "oxygen_bond_angstrom": 1.803, "share_of_its_oxygens_on_Si": 0.36, "share_of_its_oxygens_on_Hf": 0.5}, "Bi": {"effective_coordination_number": 3.62, "oxygen_bond_angstrom": 2.203, "share_of_its_oxygens_on_Si": 0.33, "share_of_its_oxygens_on_Hf": 0.42}}, "Si_O_Si_bridges": 41, "oxygens_on_one_Si": 14, "O_O_bonds": 0}, "structure_from_the_learned_potentials": {"cell_angstrom": [10.5, 10.5, 29.0], "elements": "O Si Si O O Si Si O O Si O O O O O O Si Si O O O O O Si O O O O O Si O O Si Si Si O O O O O Si O Si O O Si O Si O O O O O O Si Si Si O Si O Si O O O O O Si Si Si O O O O O O O Hf O O Hf Hf O Hf O Hf O O Hf O O O Hf O O Hf O Hf O O Hf O O O O Hf O O O Hf Hf O O O Hf O Hf O Hf O O O Hf O Hf O Hf O O O Hf O O Hf O O Hf O Hf O O O Hf O O O O Al Bi Al O Bi O O O O O Bi O Al Al Bi O O O", "tags": "01110110100100100000110011110000010110001101001101000110001101001101100012212112121121211212222111121122221221122221211121122112121112212211212211111111111111111111", "positions_angstrom": [[3.617, 1.126, 7.352], [10.046, 3.477, 11.574], [7.306, 2.066, 11.073], [8.078, 0.957, 10.169], [2.63, 7.328, 5.526], [7.122, 6.657, 11.85], [1.442, 1.237, 10.667], [6.095, 4.151, 5.763], [3.461, 1.101, 16.67], [1.507, 3.139, 6.148], [9.418, 0.23, 5.98], [1.934, 8.251, 9.977], [2.141, 4.634, 5.909], [0.182, 6.115, 5.972], [6.286, 2.897, 10.109], [10.441, 2.784, 5.816], [6.279, 2.517, 5.953], [1.749, 6.162, 6.302], [7.219, 9.412, 6.831], [8.988, 1.961, 7.902], [1.968, 10.433, 11.458], [6.494, 1.496, 12.334], [2.459, 2.173, 5.252], [8.832, 9.543, 6.932], [10.378, 4.404, 12.833], [4.211, 8.97, 10.709], [7.601, 8.029, 12.634], [2.638, 8.246, 12.702], [9.32, 8.074, 6.536], [2.61, 7.685, 8.621], [4.846, 8.746, 6.292], [6.202, 2.205, 7.552], [6.778, 5.261, 6.753], [3.197, 0.384, 15.232], [9.443, 6.507, 6.908], [8.546, 2.867, 11.798], [6.794, 5.534, 12.965], [1.699, 2.822, 7.743], [9.465, 6.393, 8.539], [7.808, 2.2, 5.501], [8.789, 8.271, 13.749], [5.729, 6.914, 11.065], [3.26, 8.761, 6.069], [9.975, 4.278, 10.152], [5.09, 1.649, 5.236], [9.194, 1.832, 6.278], [2.759, 1.757, 9.873], [2.64, 8.953, 11.273], [9.324, 9.931, 8.431], [0.204, 6.559, 11.127], [3.969, 6.852, 8.935], [2.619, 8.9, 7.547], [6.53, 4.688, 8.253], [9.902, 1.788, 14.932], [5.507, 5.2, 13.898], [3.077, 2.262, 8.379], [6.088, 8.315, 7.199], [6.265, 6.781, 6.708], [9.65, 5.903, 10.1], [0.252, 0.993, 9.642], [3.602, 1.123, 5.722], [6.085, 4.527, 15.289], [8.343, 5.433, 6.408], [1.749, 6.509, 7.909], [9.711, 10.267, 16.416], [8.237, 8.279, 15.315], [5.746, 3.326, 8.63], [9.263, 0.884, 9.078], [4.98, 7.744, 9.923], [5.972, 8.356, 8.831], [3.092, 10.142, 5.219], [4.138, 3.494, 8.48], [3.827, 9.369, 15.119], [0.175, 7.905, 21.758], [0.224, 9.656, 23.712], [6.472, 4.552, 18.012], [1.59, 9.655, 22.238], [0.985, 7.438, 17.931], [8.996, 8.159, 18.244], [6.839, 2.648, 22.256], [2.534, 6.124, 18.322], [5.427, 0.903, 21.768], [0.366, 0.976, 19.59], [6.625, 2.721, 20.078], [9.43, 4.399, 23.348], [8.377, 2.444, 16.836], [8.282, 9.652, 23.778], [2.761, 2.794, 17.469], [1.427, 4.449, 18.159], [7.95, 4.398, 21.969], [4.069, 1.211, 14.075], [6.839, 6.149, 22.256], [3.025, 9.653, 23.772], [8.284, 6.152, 23.778], [1.59, 2.654, 22.235], [6.63, 9.591, 20.162], [5.458, 7.939, 19.618], [4.823, 6.528, 14.603], [6.528, 1.108, 18.107], [6.842, 9.65, 22.251], [1.005, 9.634, 20.014], [4.317, 9.528, 19.148], [5.469, 2.648, 23.728], [5.423, 4.398, 21.77], [1.588, 6.155, 22.237], [2.705, 7.905, 21.954], [8.844, 3.902, 18.966], [7.953, 7.9, 21.964], [9.429, 7.901, 23.348], [5.222, 4.282, 19.574], [6.261, 7.191, 17.745], [5.424, 7.894, 21.769], [8.283, 2.648, 23.781], [9.431, 0.902, 23.347], [5.469, 6.147, 23.728], [9.967, 7.603, 16.419], [0.173, 4.404, 21.756], [5.282, 0.72, 19.581], [9.392, 6.163, 19.9], [3.412, 6.832, 16.648], [0.226, 2.654, 23.713], [0.001, 7.842, 19.615], [9.079, 1.148, 18.92], [4.172, 4.402, 23.35], [5.468, 9.651, 23.719], [5.206, 5.803, 16.644], [1.386, 6.213, 20.13], [2.707, 0.902, 21.952], [3.993, 4.569, 17.8], [4.172, 7.901, 23.35], [6.65, 6.131, 20.147], [4.12, 6.318, 19.581], [0.1, 4.47, 19.682], [2.703, 4.407, 21.954], [0.225, 6.152, 23.714], [2.84, 7.599, 14.649], [0.178, 0.908, 21.756], [4.173, 0.901, 23.348], [1.645, 0.396, 14.817], [1.159, 2.708, 20.176], [7.956, 0.901, 21.961], [7.989, 5.905, 18.458], [3.026, 2.654, 23.764], [3.026, 6.155, 23.769], [0.773, 2.363, 11.641], [1.095, 8.102, 15.367], [9.918, 1.555, 16.769], [2.487, 3.712, 13.669], [10.465, 0.078, 14.691], [9.554, 9.676, 13.52], [5.599, 10.44, 13.434], [4.099, 2.476, 19.23], [9.164, 5.876, 16.833], [2.647, 3.615, 15.716], [9.751, 6.982, 13.81], [4.446, 4.293, 13.136], [7.507, 9.899, 16.864], [0.911, 1.742, 17.704], [0.39, 6.094, 12.825], [7.773, 2.431, 18.605], [7.867, 2.594, 14.756], [8.18, 6.136, 10.779], [1.932, 5.861, 13.73], [6.95, 0.61, 15.041]]}, "structure_after_r2SCAN": {"cell_angstrom": [10.5, 10.5, 29.0], "elements": "O Si Si O O Si Si O O Si O O O O O O Si Si O O O O O Si O O O O O Si O O Si Si Si O O O O O Si O Si O O Si O Si O O O O O O Si Si Si O Si O Si O O O O O Si Si Si O O O O O O O Hf O O Hf Hf O Hf O Hf O O Hf O O O Hf O O Hf O Hf O O Hf O O O O Hf O O O Hf Hf O O O Hf O Hf O Hf O O O Hf O Hf O Hf O O O Hf O O Hf O O Hf O Hf O O O Hf O O O O Al Bi Al O Bi O O O O O Bi O Al Al Bi O O O", "tags": "01110110100100100000110011110000010110001101001101000110001101001101100012212112121121211212222111121122221221122221211121122112121112212211212211111111111111111111", "positions_angstrom": [[3.617, 1.126, 7.352], [10.018, 3.474, 11.556], [7.285, 2.043, 11.04], [8.057, 0.933, 10.148], [2.63, 7.328, 5.526], [7.081, 6.603, 11.753], [1.424, 1.254, 10.65], [6.095, 4.151, 5.763], [3.308, 1.085, 16.548], [1.507, 3.139, 6.148], [9.418, 0.23, 5.98], [1.891, 8.238, 9.954], [2.141, 4.634, 5.909], [0.182, 6.115, 5.972], [6.265, 2.89, 10.104], [10.441, 2.784, 5.816], [6.279, 2.517, 5.953], [1.749, 6.162, 6.302], [7.219, 9.412, 6.831], [8.988, 1.961, 7.902], [1.936, 10.441, 11.426], [6.486, 1.472, 12.306], [2.459, 2.173, 5.252], [8.832, 9.543, 6.932], [10.309, 4.408, 12.817], [4.178, 9.01, 10.639], [7.597, 7.99, 12.463], [2.629, 8.246, 12.616], [9.32, 8.074, 6.536], [2.61, 7.685, 8.621], [4.846, 8.746, 6.292], [6.202, 2.205, 7.552], [6.778, 5.261, 6.753], [3.107, 0.393, 15.093], [9.443, 6.507, 6.908], [8.519, 2.863, 11.751], [6.776, 5.498, 12.889], [1.699, 2.822, 7.743], [9.465, 6.393, 8.539], [7.808, 2.2, 5.501], [8.718, 8.279, 13.608], [5.663, 6.906, 11.047], [3.26, 8.761, 6.069], [10.003, 4.277, 10.137], [5.09, 1.649, 5.236], [9.194, 1.832, 6.278], [2.753, 1.771, 9.877], [2.612, 8.975, 11.212], [9.324, 9.931, 8.431], [0.086, 6.598, 11.141], [3.969, 6.852, 8.935], [2.619, 8.9, 7.547], [6.53, 4.688, 8.253], [9.775, 1.774, 14.714], [5.42, 5.186, 13.728], [3.077, 2.262, 8.379], [6.088, 8.315, 7.199], [6.265, 6.781, 6.708], [9.61, 5.884, 10.079], [0.24, 1.016, 9.624], [3.602, 1.123, 5.722], [5.906, 4.44, 15.107], [8.343, 5.433, 6.408], [1.749, 6.509, 7.909], [9.602, 10.281, 16.234], [8.102, 8.313, 15.142], [5.746, 3.326, 8.63], [9.252, 0.88, 9.071], [4.958, 7.762, 9.904], [5.972, 8.356, 8.831], [3.092, 10.142, 5.219], [4.138, 3.494, 8.48], [3.776, 9.39, 14.995], [-0.065, 7.9, 21.512], [-0.016, 9.652, 23.467], [6.298, 4.515, 17.79], [1.35, 9.65, 21.992], [0.81, 7.386, 17.692], [8.841, 8.149, 17.969], [6.598, 2.643, 22.011], [2.361, 6.099, 18.119], [5.187, 0.898, 21.522], [0.153, 0.962, 19.342], [6.434, 2.717, 19.843], [9.19, 4.394, 23.103], [8.214, 2.446, 16.612], [8.042, 9.648, 23.532], [2.597, 2.79, 17.302], [1.242, 4.436, 17.926], [7.71, 4.393, 21.724], [4.005, 1.221, 13.958], [6.598, 6.144, 22.01], [2.785, 9.648, 23.527], [8.044, 6.147, 23.532], [1.349, 2.649, 21.99], [6.429, 9.583, 19.907], [5.257, 7.933, 19.369], [4.758, 6.521, 14.438], [6.32, 1.123, 17.862], [6.602, 9.645, 22.006], [0.796, 9.623, 19.767], [4.116, 9.507, 18.897], [5.228, 2.643, 23.483], [5.183, 4.393, 21.524], [1.348, 6.15, 21.992], [2.464, 7.9, 21.708], [8.65, 3.883, 18.744], [7.713, 7.895, 21.719], [9.188, 7.896, 23.102], [5.047, 4.276, 19.369], [6.104, 7.161, 17.512], [5.184, 7.889, 21.524], [8.043, 2.643, 23.536], [9.19, 0.897, 23.101], [5.229, 6.142, 23.483], [9.854, 7.533, 16.157], [-0.067, 4.399, 21.511], [5.074, 0.706, 19.316], [9.202, 6.159, 19.648], [3.282, 6.804, 16.469], [-0.014, 2.649, 23.468], [-0.187, 7.832, 19.358], [8.871, 1.126, 18.679], [3.932, 4.397, 23.105], [5.228, 9.646, 23.473], [5.051, 5.741, 16.451], [1.184, 6.2, 19.892], [2.467, 0.898, 21.706], [3.816, 4.558, 17.656], [3.932, 7.896, 23.105], [6.452, 6.109, 19.905], [3.925, 6.335, 19.386], [-0.098, 4.461, 19.439], [2.463, 4.402, 21.708], [-0.016, 6.147, 23.469], [2.772, 7.612, 14.547], [-0.062, 0.903, 21.51], [3.933, 0.896, 23.103], [1.571, 0.408, 14.626], [0.932, 2.696, 19.935], [7.715, 0.896, 21.716], [7.814, 5.878, 18.214], [2.786, 2.649, 23.519], [2.786, 6.15, 23.524], [0.744, 2.365, 11.631], [1.024, 8.152, 15.204], [9.756, 1.577, 16.544], [2.447, 3.722, 13.516], [10.392, 0.074, 14.527], [9.515, 9.648, 13.349], [5.49, 10.389, 13.33], [3.895, 2.462, 19.048], [9.022, 5.826, 16.62], [2.636, 3.64, 15.555], [9.672, 6.976, 13.824], [4.366, 4.349, 12.885], [7.437, 9.864, 16.727], [0.738, 1.747, 17.485], [0.315, 6.095, 12.812], [7.565, 2.428, 18.352], [7.715, 2.543, 14.527], [8.097, 6.033, 10.676], [1.868, 5.867, 13.664], [6.854, 0.541, 14.88]]}, "run_times": ["melt and quench of 2 cells with the learned potential PET-MAD, 64 runs (164 atoms): 3,528 to 5,524 s each on 4 vCPUs (AMD EPYC).", "r²SCAN relaxation, 128 runs (164 atoms): 132 to 892 s each on 16 vCPUs (AMD EPYC, Intel Xeon).", "HSE06 single point, 4 runs (164 atoms): 434 to 742 s each on 16 vCPUs (AMD EPYC, Intel Xeon)."]}